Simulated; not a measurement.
{"formula": "Y4Pd15Sb", "space_group": "P4/mmm", "property": "optical response and colour of a metal", "method": {"name": "r²SCAN", "program": "dft", "known_error": "In our tests on 21 metals, its reflectance near 633 nm missed the measured one by 4 percentage points in the median, but by 19 to 28 in copper, TiN and AuAl₂, and in an earlier test by 38 in VN."}, "notes": ["The spectrum is that of independent particles, without local fields or spin–orbit coupling. The free electrons' damping isn't calculated, but taken as 0.1 eV. The transitions between bands are smeared by 0.1 eV, and their lifetimes, which would smooth peaks and dips, are left out.", "A reflectance is a flat surface's at normal incidence, and the colour is that of its mirror reflection in daylight. They and ε are means over polarisations. The film is free-standing and has that mean ε, and the sunlight is AM1.5G. The sphere is far smaller than the wavelength, and a value for a range is a mean over photon energy. The dip is the lowest clear local minimum from 390 to 750 nm, and its place is only rough.", "The lowest plasmon is taken as the first energy at which ε₁ rises through zero with an ε₂ under 2, or under 5 if that zero is sharp. The strongest peak of energy loss can lie far higher. Over 8 eV ε₁ often grazes zero, so the plasmon can be many eV wide, and another zero could have counted. Its energy hasn't been tested against measurement."], "structure": {"cell": {"a": 4.086, "c": 20.327}, "sites": [["Y", "2g", 0, 0, 0.1986], ["Y", "2g", 0, 0, 0.3993], ["Pd", "1c", 0.5, 0.5, 0], ["Pd", "2e", 0, 0.5, 0.5], ["Pd", "2h", 0.5, 0.5, 0.1948], ["Pd", "2h", 0.5, 0.5, 0.3986], ["Pd", "4i", 0, 0.5, 0.0945], ["Pd", "4i", 0, 0.5, 0.2976], ["Sb", "1a", 0, 0, 0]], "relaxed_in": "r²SCAN", "starting_structure": "a guess, made by putting other elements into another crystal's structure, and relaxing or resizing it with learned potentials"}, "values": {"unscreened_plasma_energy_of_free_electrons_eV": 3.37, "least_unscreened_plasma_energy_over_polarisations_eV": 2.88, "polarisation_of_plasmon_and_onset": "across c", "lowest_plasmon_eV": 9.52, "interband_onset_eV": null, "reflectance_percent": {"450 nm": 57, "550 nm": 49, "633 nm": 46, "650 nm": 47}, "permittivity_at_633_nm": {"ε1": 8.8, "ε2": 18}, "dip_in_reflectance": {"wavelength_nm": 630, "reflectance_percent": 46}, "interband_ε2": {"0.5 eV": 44, "0.75 eV": 27, "1 eV": 20, "1.25 eV": 17, "1.5 eV": 17, "2 eV": 18, "3 eV": 20, "5 eV": 9.8}, "colour_CIELAB": {"L*": 75, "a*": 1, "b*": -7, "C*": 7}, "sunlight_absorbed_by_an_opaque_piece_percent": 48, "daylight_through_a_10_nm_film_percent": 22, "width_of_hyperbolic_range_eV": 0.0, "absorption_of_a_small_sphere_in_water_um2_per_um3": {"400 to 700 nm": 10, "700 to 1350 nm": 5.8}, "mean_interband_ε2_from_800_to_2500_nm": 23}, "ground_state": {"method": "r²SCAN", "program": "dft", "energy_above_hull_meV_per_atom": 7, "magnetic_order": "none"}, "notes_on_the_results": {"notes": ["The free electrons' plasma energy is 3.37 eV (3.6 across c and 2.9 along c). The plasmon is given for light polarised across c, where the crystal conducts best. That polarisation's ε₁ first rises through zero at 0.92 eV, but with an ε₂ of 19 that is too damped to count as a plasmon. The lowest zero that is sharp, or has little loss, is the plasmon at 9.52 eV.", "Up to 8 eV, the mean ε₂ of the transitions between bands has local peaks of 25 at 2.7 eV and 12 at 4.3 eV. For light polarised across c, the ε₂ of the transitions between bands is already over 1 at 0.3 eV, the lowest energy that is looked at, so no onset is given. A clear window, in which it stays under 1 just above the plasmon, is looked for only where the plasmon lies under 5 eV.", "At 633 nm, depending on the polarisation, it reflects 49% across c and 41% along c, a contrast of 7 points by the unrounded values.", "Between 0.5 and 5 eV, a small sphere of it in water absorbs with its most prominent peak at 3.76 eV, where its cross-section for each volume is 40 μm² per μm³ and ε is −1.4 + 8.9i for the polarisation that absorbs most. By 5 eV that cross-section has risen further, to 55. The sphere's plasmon needs ε₁ near −3.5 and a small ε₂.", "From 0.92 eV to 1.18 eV, ε₁ is negative for one polarisation and positive for another, and that is the widest of several such stretches. But to count as hyperbolic it has to be larger in size than ε₂ in both, and no such range is 0.05 eV wide. Within that stretch it comes nearest at 0.98 eV, where ε is 2.1 + 19i across c and −2.8 + 27i along c."]}, "run_times": {"this_property": ["r²SCAN single point with independent-particle optics (20 atoms, 256 k-points, 128-point k-mesh for the optics, 362 bands, k·p interpolation between the k-points): 2.4 min on 16 vCPUs (Intel Xeon)."]}}